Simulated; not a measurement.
{"formula": "MoO(HSO4)(SO4)", "space_group": "P2_1/c", "property": "band gap and magnetic moments under pressure", "method": {"name": "r²SCAN+U+rVV10 (U = 2.7 eV on Mo), from cells of slightly less and more volume with the shape and atoms relaxed, at 0 K", "program": "dft", "known_error": "In our tests of r²SCAN on nine mostly stiff crystals without moments, the gap's dE/d ln V was on average 1.0 eV from the measured one and its dE/dP 7 meV per GPa, though a soft crystal's error per GPa can be many times that, and those tests say nothing of a magnet's slopes."}, "notes": ["Its molecules, chains or layers are only weakly bound to one another, so the modulus, and any slope per GPa, is rough.", "The remaining notes are on the crystal's structure and ground state.", "r²SCAN+U+rVV10 can choose the wrong magnetic order, or give one to a crystal that really has none.", "A U can give moments to a compound with one d electron that really has none, as it does the metal SrVO₃, and VO₂, whose ions really pair."], "caution": "Some of these results are doubtful; see the notes after them.", "structure": {"cell": {"a": 8.194, "b": 8.581, "c": 8.781, "beta": 91.48}, "sites": [["Mo", "4e", 0.253, 0.0113, 0.1735], ["H", "4e", 0.2502, 0.5114, 0.1564], ["S", "4e", 0.1688, 0.6848, 0.9925], ["S", "4e", 0.3601, 0.1721, 0.8528], ["O", "4e", 0.0092, 0.6645, 0.0487], ["O", "4e", 0.0719, 0.0906, 0.1493], ["O", "4e", 0.1831, 0.6527, 0.8267], ["O", "4e", 0.2154, 0.0996, 0.7859], ["O", "4e", 0.2353, 0.6533, 0.5068], ["O", "4e", 0.2957, 0.5818, 0.0736], ["O", "4e", 0.3497, 0.1538, 0.3387], ["O", "4e", 0.3751, 0.1458, 0.0224], ["O", "4e", 0.4899, 0.6158, 0.7155]], "relaxed_in": "r²SCAN+U+rVV10 (U = 2.7 eV on Mo)", "starting_structure": "a calculated one from the Open Quantum Materials Database"}, "values": {"gap_slope_with_pressure_meV_per_GPa": 8.4, "gap_slope_with_log_volume_eV": -0.31, "least_direct_gap_slope_with_log_volume_eV": -0.19, "log_moment_slope_with_log_volume": 0.08, "hydrostatic_bulk_modulus_GPa": 37.4}, "ground_state": {"method": "r²SCAN+U+rVV10", "program": "dft", "energy_above_hull_meV_per_atom": 0, "band_gap_eV": 3.21, "magnetic_order": "antiferromagnetic", "kind_of_order_is_decided_in_this_method": false}, "notes_on_the_results": {"notes": ["With 2% less and more volume (steps of 0.02 in ln V), and the shape and atoms relaxed, in the same magnetic order, the pressure changes by +0.83 and −0.67 GPa, which is a bulk modulus of 37.4 GPa. Each 1% of volume changes a by 0.64%, b by 0.04% and c by 0.31%, and the angles too.", "The r²SCAN+U+rVV10 gap changes by +6 meV when squeezed and by −6 meV when stretched, so dE/d ln V is −0.31 eV and dE/dP is 8.4 meV per GPa.", "The least direct gap changes by +4 meV when squeezed and by −4 meV when stretched, so its dE/d ln V is −0.19 eV and its dE/dP is 5.0 meV per GPa.", "The integral of the spin density's size, which is 0.10 μB per atom, changes by −0.16% when squeezed and by +0.14% when stretched, so d ln m/d ln V is 0.08.", "A slope of under 1 eV in the volume is within the method's error, so even its sign is unsure.", "The remaining notes are on the crystal's structure and ground state.", "The magnetic order is undecided, since the lowest states are too close to rank with confidence.", "The gap depends on the order: in r²SCAN+U+rVV10 and on the same k-points, another state, with a net moment of 0.5 μB per formula unit, has a gap that is 0.25 eV narrower.", "The gap in r²SCAN+U+rVV10 may be too narrow, but a U on Mo or W can also open a gap in a crystal that is really a metal."]}, "run_times": {"this_property": ["r²SCAN+U+rVV10 relaxation in a fixed cell, 9 runs (52 atoms, 72 k-points, spin-polarised): from 1.9 min (1 step) to 8.5 min (9 steps) on 16 vCPUs, summing to 43 min.", "r²SCAN+U+rVV10 single point with band energies, 3 runs (52 atoms, 72 k-points, bands at 45 k-points, spin-polarised): 96 s to 2.0 min each on 16 vCPUs (AMD EPYC), summing to 5.6 min.", "Together these used 13 vCPU-hours."]}}